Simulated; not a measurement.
{"material": "amorphous Si₇₉B₁₃Al₈ oxide", "family": "silicate glasses and oxynitrides", "design": {"base": "Si", "second": "Al", "second_percent": 8, "third": "B", "third_percent": 13, "fourth": null, "fourth_percent": 0, "nitrogen": 0}, "nominal_atomic_percent": {"Al": 2.76, "B": 4.49, "O": 65.46, "Si": 27.29}, "method": "One cell of this glass, which learned potentials quenched from the melt and DFT then relaxed. One cell's values scatter about the glass's. Springs kept the hot anions from pairing. So fast a quench leaves more disorder than a real glass has, and the composition may really crystallise or unmix. VASP then calculated the cells in r²SCAN+rVV10 at one k-point, without spin. A cell counts as relaxed if no force is over 0.15 eV/Å. A learned potential proposes how the ions follow a strain or a field, and directions in which it slides are pinned. That can leave one cell's modulus a fifth too high. The moduli are Voigt's averages, an upper bound. Neighbours are counted within 1.32 times the cation's usual distance to its three nearest anions, and their means are over the cations. The mean bond length averages each kind of bond's median. The formation energy is from the elements' crystals and molecules, whose runs had their own cutoff and k-meshes, with no correction. The electrons' responses are plain r²SCAN's. The spectrum is of independent electrons on a finer mesh, with the empty bands raised by HSE06's shift. Tauc's line is fitted where α is 30,000 to 200,000 per cm, and no gap is given where it ends well below the cells' lowest transitions. The index is at 633 nm, from ε∞ in a finite field, with that spectrum's dispersion.", "check_against_measurements": {"summary": "Against measurements on dense films and bulk glasses of oxides and oxynitrides, this method's mean error, and its root-mean-square error in a change, were: density 1% low and 5% (45 cases); Young's modulus 18% low and 21% (29 cases); index 1% high and 3% (34 cases); dielectric constant κ 3% low and 37% (76 cases); Tauc gap 13% low and 23% (31 cases, and 1 with no value). Over amorphous materials of all sorts, they were 1% high and 2% for 50 bond lengths, and 1% high and 13% for 53 coordination numbers. No formation energy or thermal conductivity was compared.", "properties": {"density": {"bar": "met", "least_change_taken_as_resolved": "12%"}, "Young's modulus": {"bar": "missed, with an error in a change of 21% (23% among films), against a bar of 11% and 64% for predicting no change", "least_change_taken_as_resolved": "26%"}, "refractive index": {"bar": "missed, with an error in a change of 4.1% among films, against a bar of 3.5% and 19% for predicting no change", "least_change_taken_as_resolved": "7%"}, "dielectric constant κ": {"bar": "missed, with an error in a change of 37% (45% among films), against a bar of 15% and 90% for predicting no change", "least_change_taken_as_resolved": "57%"}, "Tauc gap": {"bar": "missed, with an error in a change of 23%, against a bar of 9% and 39% for predicting no change", "least_change_taken_as_resolved": "26%"}, "mean bond length": {"bar": "missed, with an error in a change of 2.7% among films, against a bar of 2% and 22% for predicting no change", "least_change_taken_as_resolved": "4%"}, "mean coordination number": {"bar": "missed, with an error in a change of 13% (15% among films), against a bar of 10% and 69% for predicting no change", "least_change_taken_as_resolved": "17%"}}}, "atoms_in_the_cell": {"Al": 3, "B": 5, "O": 66, "Si": 27}, "density_g_per_cm3": 2.143, "youngs_modulus_gpa": 53.498, "mean_coordination": 3.829, "mean_bond_length_angstrom": 1.597, "formation_energy_ev_per_atom": -2.907, "static_dielectric_constant": 3.774, "refractive_index": 1.459, "tauc_gap_ev": 7.516, "bulk_modulus_gpa": 34.299, "shear_modulus_gpa": 21.571, "electronic_dielectric_constant": 2.107, "hse06_gap_between_levels_at_gamma_ev": 6.832, "failures": [], "structure_from_the_learned_potential": {"cubic_cell_side_angstrom": 11.475, "positions_angstrom": {"Al": [[5.634, 1.295, 4.821], [7.86, 2.737, 0.591], [1.18, 3.521, 9.412]], "B": [[8.076, 8.002, 3.932], [0.046, 8.189, 0.524], [11.407, 8.049, 5.911], [8.732, 8.509, 9.39], [7.923, 6.21, 9.078]], "O": [[4.54, 3.096, 0.949], [4.831, 4.51, 10.092], [3.038, 1.549, 2.401], [10.681, 3.867, 8.543], [3.569, 8.704, 5.953], [2.288, 3.418, 8.095], [2.677, 8.516, 8.412], [5.849, 2.068, 6.306], [10.192, 4.941, 10.912], [1.568, 10.345, 6.827], [10.784, 11.367, 7.769], [7.229, 1.159, 0.785], [2.878, 4.309, 5.649], [11.047, 11.172, 10.404], [7.326, 9.052, 4.367], [0.06, 3.219, 2.657], [1.048, 8.775, 1.239], [8.682, 8.061, 2.707], [9.04, 3.151, 1.745], [0.607, 2.061, 10.026], [0.256, 5.54, 1.464], [5.784, 7.998, 0.222], [0.928, 0.132, 2.879], [0.264, 7.218, 11.055], [3.021, 10.397, 1.882], [10.304, 10.046, 3.049], [4.289, 6.41, 8.252], [1.678, 0.507, 0.357], [8.862, 7.187, 9.048], [1.206, 7.822, 6.306], [1.3, 5.287, 3.816], [10.73, 9.175, 6.283], [9.758, 9.337, 9.075], [10.832, 7.157, 5.092], [6.092, 10.538, 11.262], [6.236, 10.654, 2.417], [8.155, 2.536, 7.618], [1.274, 4.826, 10.51], [10.77, 1.497, 0.778], [10.132, 5.227, 3.587], [8.423, 10.308, 1.149], [5.323, 2.207, 3.427], [9.987, 1.171, 3.25], [6.852, 4.066, 0.23], [7.629, 8.97, 9.997], [8.693, 0.307, 9.253], [10.243, 8.583, 0.745], [3.528, 7.213, 10.585], [5.085, 8.878, 9.317], [6.412, 1.89, 9.047], [4.821, 5.682, 0.931], [6.587, 6.385, 9.173], [11.231, 11.449, 5.179], [0.344, 3.262, 6.216], [5.873, 4.239, 7.713], [4.88, 8.771, 3.751], [3.632, 6.481, 4.379], [3.487, 7.794, 1.599], [8.354, 4.923, 8.968], [8.266, 6.87, 4.714], [3.534, 4.092, 3.135], [8.793, 2.731, 10.241], [9.666, 5.081, 6.2], [5.704, 11.084, 4.877], [0.777, 5.363, 7.188], [2.244, 8.612, 3.649]], "Si": [[6.128, 9.093, 10.545], [1.742, 4.065, 6.742], [6.033, 9.902, 3.838], [0.304, 0.96, 11.122], [10.92, 4.422, 6.962], [2.175, 0.304, 1.877], [2.423, 8.902, 2.058], [0.17, 5.626, 11.333], [2.272, 8.882, 6.9], [8.047, 1.746, 9.065], [3.906, 7.76, 9.112], [9.403, 9.299, 1.926], [4.415, 7.161, 0.468], [9.677, 6.081, 4.872], [10.08, 10.913, 9.15], [0.065, 4.816, 2.887], [3.585, 8.103, 4.444], [2.855, 5.075, 4.203], [10.977, 11.416, 3.594], [10.316, 2.286, 2.117], [6.988, 11.078, 1.039], [5.28, 4.321, 0.179], [11.463, 10.612, 6.521], [9.531, 4.15, 9.701], [4.13, 2.736, 2.476], [5.372, 5.328, 8.806], [6.474, 2.742, 7.592]]}}, "structure_relaxed_by_dft": {"cubic_cell_side_angstrom": 11.474, "positions_angstrom": {"Al": [[5.632, 1.298, 4.827], [7.868, 2.739, 0.578], [1.174, 3.515, 9.415]], "B": [[8.073, 7.993, 3.924], [0.055, 8.199, 0.507], [11.4, 8.037, 5.925], [8.727, 8.501, 9.384], [7.911, 6.2, 9.1]], "O": [[4.542, 3.095, 0.953], [4.812, 4.498, 10.088], [3.038, 1.55, 2.402], [10.675, 3.858, 8.543], [3.564, 8.7, 5.957], [2.275, 3.415, 8.096], [2.668, 8.516, 8.423], [5.871, 2.071, 6.303], [10.201, 4.945, 10.912], [1.569, 10.344, 6.824], [10.779, 11.367, 7.766], [7.237, 1.167, 0.791], [2.869, 4.316, 5.653], [11.049, 11.158, 10.404], [7.32, 9.043, 4.365], [0.077, 3.229, 2.617], [1.059, 8.782, 1.223], [8.686, 8.067, 2.7], [9.043, 3.163, 1.736], [0.57, 2.069, 10.029], [0.254, 5.571, 1.464], [5.782, 8.014, 0.236], [0.935, 0.127, 2.868], [0.271, 7.226, 11.032], [3.031, 10.395, 1.87], [10.299, 10.059, 3.042], [4.285, 6.412, 8.247], [1.678, 0.516, 0.352], [8.854, 7.178, 9.038], [1.205, 7.815, 6.32], [1.303, 5.293, 3.81], [10.729, 9.177, 6.275], [9.754, 9.333, 9.072], [10.818, 7.131, 5.122], [6.096, 10.55, 11.255], [6.236, 10.655, 2.416], [8.17, 2.545, 7.622], [1.279, 4.812, 10.52], [10.754, 1.476, 0.778], [10.139, 5.218, 3.588], [8.421, 10.31, 1.142], [5.32, 2.204, 3.434], [10.004, 1.191, 3.255], [6.853, 4.056, 0.205], [7.63, 8.959, 10.006], [8.699, 0.31, 9.255], [10.252, 8.596, 0.736], [3.539, 7.207, 10.591], [5.082, 8.877, 9.323], [6.418, 1.904, 9.054], [4.843, 5.68, 0.927], [6.574, 6.371, 9.219], [11.239, 11.452, 5.174], [0.336, 3.251, 6.205], [5.886, 4.25, 7.715], [4.871, 8.784, 3.744], [3.633, 6.486, 4.376], [3.482, 7.777, 1.609], [8.344, 4.911, 8.998], [8.258, 6.855, 4.698], [3.532, 4.095, 3.135], [8.801, 2.724, 10.253], [9.642, 5.055, 6.199], [5.719, 11.089, 4.883], [0.754, 5.358, 7.185], [2.239, 8.619, 3.649]], "Si": [[6.131, 9.099, 10.547], [1.73, 4.062, 6.741], [6.034, 9.903, 3.84], [0.298, 0.954, 11.119], [10.902, 4.404, 6.956], [2.185, 0.304, 1.869], [2.425, 8.901, 2.053], [0.18, 5.637, 11.329], [2.27, 8.878, 6.909], [8.053, 1.748, 9.068], [3.903, 7.759, 9.116], [9.405, 9.301, 1.918], [4.424, 7.16, 0.479], [9.664, 6.063, 4.875], [10.08, 10.906, 9.148], [0.072, 4.826, 2.878], [3.583, 8.108, 4.443], [2.856, 5.078, 4.206], [10.984, 11.421, 3.588], [10.318, 2.293, 2.106], [6.988, 11.083, 1.04], [5.28, 4.314, 0.171], [11.46, 10.614, 6.517], [9.536, 4.145, 9.71], [4.129, 2.738, 2.48], [5.361, 5.326, 8.81], [6.484, 2.752, 7.592]]}}, "run_times": ["melt and quench on the learned potential PET-MAD-S 1.6 (with VASP's single points, to correct its pressure), 6 runs (99 to 101 atoms): 3,811 to 7,491 s each on 4 vCPUs (AMD EPYC, Intel Xeon).", "r²SCAN+rVV10 relaxation in VASP, 6 runs (99 to 101 atoms): 210 to 999 s each on 16 vCPUs (AMD EPYC, Intel Xeon).", "r²SCAN response to a field in VASP, 4 runs (99 to 101 atoms): 1,143 to 1,663 s each on 16 vCPUs (AMD EPYC).", "r²SCAN response to a field in VASP (again, by damped steps, as the Born charges had missed their sum rule), 3 runs (99 to 101 atoms): 1,218 to 2,412 s each on 16 vCPUs (AMD EPYC, Intel Xeon).", "r²SCAN+rVV10 force constants in VASP, 4 runs (99 to 101 atoms): 699 to 860 s each on 16 vCPUs (AMD EPYC, Intel Xeon).", "r²SCAN+rVV10 elastic constants in VASP, 6 runs (99 to 101 atoms): 517 to 1,302 s each on 16 vCPUs (AMD EPYC, Intel Xeon).", "HSE06 levels in VASP, 4 runs (99 to 101 atoms): 117 to 181 s each on 16 vCPUs (AMD EPYC, Intel Xeon).", "r²SCAN optical spectrum in VASP, 4 runs (99 to 101 atoms): 416 to 718 s each on 16 vCPUs (AMD EPYC, Intel Xeon)."]}